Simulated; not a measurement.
{"formula": "K2Ni3F8", "space_group": "C2/m", "property": "refractive index and optical absorption", "method": {"name": "r²SCAN+U by independent particles, moved to HSE06's gap, without excitons, local fields, phonons or spin–orbit coupling", "program": "dft", "known_error": "We have no test on magnets, and in our tests on 54 other crystals with direct gaps over 1.2 eV, it missed the refractive index measured below the gap by 3% on average."}, "notes": ["In a magnet one shift for all transitions is crude, and those within an ion's own shell, which colour many such crystals, are missing.", "The onsets share the error of HSE06's gap. In our tests on 44 magnetic insulators of 3d metals, HSE06 missed the measured gap, mostly an edge of absorption, by 0.7 eV on average, and was usually too wide.", "Coordinates of k are in the reciprocal axes of the conventional cell.", "The remaining notes are on the crystal's structure and ground state.", "In our tests on five chlorides and bromides, the gap in r²SCAN with a U was up to 1.5 eV too narrow. We have tested no fluoride, whose gap may be several eV too narrow.", "r²SCAN+U can choose the wrong magnetic order, or give one to a crystal that really has none."], "caution": "The crystal's structure or ground state is in some doubt; see the notes after the results.", "values": {"refractive_index_at_long_wavelengths": 1.45, "electronic_permittivity": 2.1, "refractive_index_at_589_nm": 1.46, "refractive_index_at_589_nm_by_polarisation": {"perpendicular to the bc plane": 1.45, "along c": 1.46, "along b": 1.46}, "birefringence_at_long_wavelengths": 0.014, "birefringence_at_589_nm": 0.015, "abbe_number": 77, "onset_of_direct_absorption_at_1_per_μm_eV": 6.41, "onset_above_band_gap_eV": 0.4, "onset_of_direct_absorption_at_10_per_μm_eV": 7.97, "direct_absorption_at_589_nm_per_μm": 0, "efficiency_of_an_ideal_solar_cell_0.5_μm_thick_by_direct_absorption_percent": 0.0}, "structure": {"cell": {"a": 12.379, "b": 6.194, "c": 5.303, "beta": 108.67}, "sites": [["K", "4i", 0.2735, 0, 0.829], ["Ni", "2a", 0, 0, 0], ["Ni", "4h", 0, 0.2564, 0.5], ["F", "4i", 0.0895, 0, 0.4016], ["F", "4i", 0.4017, 0, 0.54], ["F", "8j", 0.0913, 0.2206, 0.8832]], "relaxed_in": "r²SCAN+U (U = 2.4 eV on Ni)", "starting_structure": "a calculated one from the Alexandria database"}, "ground_state": {"method": "r²SCAN+U", "program": "dft", "energy_above_hull_meV_per_atom": 59, "magnetic_order": "ferromagnetic", "kind_of_order_is_decided_in_this_method": false}, "notes_on_the_results": {"notes": ["Every transition is moved up by 1.11 eV, which makes the least direct gap 6.04 eV, as in HSE06. The band gap in HSE06 is 6.01 eV, and without phonons nothing is absorbed between the two.", "The transition across r²SCAN+U's least direct gap, at the zone-boundary point k = (0, 0, 0.5), is forbidden or nearly so: its Kane energy 2|p|²/m is under 0.01 eV. The first transition at that point whose mean Kane energy is 1 eV or more lies 2.44 eV higher.", "Direct absorption that is under 1 per μm, but can still matter in a thick piece, begins at the least direct gap of 6.04 eV.", "The polarisations' onsets lie close together: their spread, from where one reaches 1 per μm to where all do, is 0.05 eV.", "Up to 13 eV, the mean ε₂, smoothed by 0.1 eV, has peaks of 0.18 at 6.9 eV, 1.6 at 9.1 eV and 1.4 at 9.9 eV.", "The remaining notes are on the crystal's structure and ground state.", "The magnetic order is undecided, since the lowest states are too close to rank with confidence."]}, "run_times": {"this_property": ["HSE06 single point with band energies (13 atoms, 30 k-points, bands at 5 k-points, spin-polarised): 40 s on 16 vCPUs (AMD EPYC).", "r²SCAN+U single point with independent-particle optics (13 atoms, 192 k-points, 96-point k-mesh for the optics, 123 bands, k·p interpolation between the k-points, spin-polarised): 38 s on 16 vCPUs (AMD EPYC).", "r²SCAN+U single point with independent-particle optics (13 atoms, 192 k-points, 1 k-point for the optics, 41 empty bands, spin-polarised): 34 s on 16 vCPUs (AMD EPYC).", "Together these used 30 vCPU-minutes."]}}